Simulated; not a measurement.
{"title": "Selective deposition: binding and first reactions of pyridine on bare Ru(0001)", "notation": "A star marks what is bound to the surface. py is pyridine.", "series": [{"series": "Selective deposition: pyridine on each surface", "what_changes": "the surface"}, {"series": "Selective deposition: each inhibitor on bare Ru(0001)", "what_changes": "the inhibitor"}], "method": {"slab": "The slab was cut from the bulk crystal, with 4 atomic layers. The lowest 2 are held at the bulk's places. For this record DFT relaxed all but the 32 held atoms of the slab's 64 (Ru₆₄), in a periodic cell of 10.79 by 10.79 Å at 120° (1.01 nm²) that is 25 Å high.", "dft": "Plane-wave PAW DFT, with a cutoff of 510 eV (around which the plane waves fade out), a 3×3 mesh of k-points shifted from Γ by 0.5 and 0.5 of a step, Gaussian smearing of 0.2 eV and a dipole correction. Each gas is one molecule in a box, at the same cutoff. Structures were converged on r²SCAN+rVV10's own forces, to 0.03 eV/Å unless a doubt says otherwise, by our optimiser, in which a learned potential only chooses the next point. Each energy is then a single point with a search for lower electronic states, magnetic ones included. The values in optB88-vdW, rev-vdW-DF2 and RPBE are such single points on r²SCAN+rVV10's structures, and not those methods' own minima or saddles. RPBE has no dispersion term, so can put a state that dispersion binds, as it does a large adsorbed molecule, far too high.", "search_for_poses": "Poses of the whole molecule were proposed by the learned potential PET-MAD-S 1.6.0 and another learned potential, from 240 starts and by brief heating. DFT relaxed 6 of the lowest. The bound state is the lowest that stayed whole, of those and of the reactions' own starts, and a lower one may exist.", "search_for_reactions": "The sorts of reaction were chosen by rule, from the molecule's groups and the face's sites. Each was searched with the potential PET-MAD (PET-MAD-S 1.6, learned from r²SCAN without spin), with D3(BJ) added, from many docked starts at a few sites of each kind and from the lowest poses, by climbing from half-made bonds and by driving them. DFT followed the likeliest paths of the likeliest sorts, going by their tops and by how firmly their products are held. A product is its own path's, and a lower one may lie at another site. A saddle has a negative curvature in DFT, and was followed down on both sides. No barrier was searched for between the gas, the bound state and a path's own start. A lower path, or another reaction altogether, may exist.", "warnings": "The optimiser's points go through the program's interface for dynamics, which can warn of a trajectory's energy whenever the search jumps to an unrelated structure. A real change of electronic state at a given structure shows against its single point, and is then listed as a doubt.", "states": "All of these are r²SCAN+rVV10's, unless a key names another method. An atom's number is its place in the cell, and a bonded neighbour is any atom within about 1.3 times the sum of the covalent radii, which at a saddle can be a mere contact. Energies count from the surface before the step, with any arriving gas far away. An imaginary wavenumber is from DFT's curvature along a direction that the optimiser's model gave, so its size is a lower limit. Where a molecule has no bound empty level, its LUMO is a state of its box. A d band's centre is taken from 10 eV below the Fermi level to 5 eV above. The dipole is the whole cell's, and is positive where its positive end is on top. Lists of vibrations hold the other atoms still, and so can give a smaller imaginary one. Positions are those of the molecule and the atoms that hold it, with the vacuum along +z."}, "known_errors": ["This method's transition states missed our check against measurements: r²SCAN+rVV10 put 18 of 19, mostly of small molecules on silicon and metals, lower against the gas than experiments do, and was off by 0.38 eV on average (76% of their mean size, or 3.7 decades in a rate at 250 °C), and rev-vdW-DF2 by 0.30 eV (59%). A second check judged r²SCAN+rVV10's mean errors by pass marks that we fixed beforehand. Its measurements are mostly of small molecules, and its desorptions mostly of weakly bound ones, near 200 K. The 55 free-energy barriers to desorption from metals were 22% off, mostly too high, which passes, but is no better than guessing one value for all (rev-vdW-DF2 was 30% off, mostly too low, and misses). Without Au and Ag r²SCAN+rVV10's error is 32%, which would miss. The 31 on bare oxides and graphite were 18% off, which passes (rev-vdW-DF2 was 29% off, and misses). The 20 prefactors of desorption were 1.5 decades off, mostly too high, which only just passes, but is no better than guessing one value for all. The 16 free-energy barriers to a first reaction on metals were 26% off, mostly too low, which misses (rev-vdW-DF2 was 26% off, mostly too low, and misses). The 14 free-energy barriers to a layer's decomposition on metals were 51% off, mostly too high, which misses, and is no better than guessing one value for all (rev-vdW-DF2 was 50% off, and misses). The worst was four times too high, in a perfect layer that left its fragments no free site, and 3 more layers gave no value. The 10 chances that a precursor reacts at a collision were 4.2 decades off, too high in 8, which misses, and is no better than guessing one value for all (rev-vdW-DF2 was 4.0 decades off, too high in 8, and misses). About half of those references are our estimates from the dose that saturates a face, whereas the calculation is for its best site. The 12 chances that H₂ or CH₄ reacts at a collision with a metal were 1.6 decades off, too high in 12, which passes (rev-vdW-DF2 was 1.0 decades off, too high in 10, and passes). The 43 full layers' densities were 27% off, which misses. On metals the outcome was right for 42 of 43 molecules that react on heating, and 18 of 27 that leave whole, which misses. Another 5 of its slowest cases hadn't ended. No rate was checked for a precursor of Mo, Ru or Hf, on a native oxide, or for any precursor on a layer.", "In r²SCAN+rVV10, 39 bound states moved by 0.02 eV on average (1% of the binding), and by 0.2 eV at most. The tops of 34 fastest reactions moved by 0.11 eV (11% of the barrier): four were lower by 0.1 to 0.5 eV, and three were higher, the worst by 0.8 and 1.2 eV. Once a slower reaction's top fell by 0.5 eV, which made it the fastest. Both searches share their potentials and their rules for sites, so they can miss the same path.", "Outside the rates, energies are electronic ones, extrapolated to no smearing, with no zero-point, thermal or entropy terms and no spin–orbit coupling. They hold for this slab and coverage, and the slab's size wasn't varied for this case.", "The face is one ideal slab, without steps, defects or impurities other than any that its description names, and it carries one such molecule in each cell.", "These are calculated steps on ideal slabs, and no forecast of whether or where a film grows, even where the methods agree. A rule that we built on such steps called 22 of 50 published cases of selective deposition rightly (44%), where always saying “no selectivity” gets 25."], "binding": {"value": {"quantity": "adsorption energy, which is negative where it binds. With its sign turned it's the barrier to desorption, if none lies in the way of adsorption", "eV": {"r²SCAN+rVV10": -2.79, "optB88-vdW": -2.14, "rev-vdW-DF2": -2.39, "RPBE": -0.61}, "agreement": "The slab's 3 methods with dispersion agree on the sign, and span 0.65 eV, or 23% of r²SCAN+rVV10's value. RPBE, without dispersion, has the same sign as r²SCAN+rVV10."}, "relaxed_poses_above_the_lowest_in_r²SCAN+rVV10_eV": "0.00, 0.00, 0.00, 0.16, 1.26, 1.27. These are the relaxations' own energies, before any search for a lower magnetic state.", "held_by": "1 bond between its N and the face's Ru and 4 bonds between its C and the face's Ru", "shortest_distances_Å": {"its N to the face's Ru": 2.08, "its C to the face's Ru": 2.15}, "its_most_stretched_bond": "C–N, by 4%", "states": {"the surface alone": {"bonded_neighbours_Å": {"Ru53": "9 Ru at 2.57 to 2.70", "Ru57": "9 Ru at 2.57 to 2.70"}, "bader_charges_e": {"Ru53": -0.06, "Ru57": -0.06}, "work_function_eV": 5.15, "d_band_centres_from_the_fermi_level_eV": {"Ru53": -1.65, "Ru57": -1.65}, "dipole_e_Å": 0.02}, "the free molecule": {"bonded_neighbours_Å": {"N68": "C67 1.33, C69 1.33", "C70": "H75 1.08, C65 1.39, C69 1.39"}, "bader_charges_e": {"N68": -1.24, "C70": -0.02}, "homo_lumo_gap_eV": {"r²SCAN+rVV10": 4.56}}, "the bound molecule": {"bonded_neighbours_Å": {"Ru53": "N68 2.08, 9 Ru at 2.58 to 2.77", "Ru57": "C70 2.15, C69 2.48, 9 Ru at 2.61 to 2.77", "N68": "C69 1.38, C67 1.38, Ru53 2.08", "C70": "H75 1.08, C69 1.43, C65 1.44, Ru57 2.15"}, "bader_charges_e": {"Ru53": 0.2, "Ru57": 0.1, "N68": -1.13, "C70": -0.11, "sum over the atoms from the gas": -0.53}, "work_function_eV": 4.28, "dipole_e_Å": 0.49}}, "vibrations": {"method": "r²SCAN+rVV10, harmonic, with imaginary wavenumbers written as negative", "moving_atoms": "C5H5N", "zero_point_energy_less_the_reactants_eV": -0.07, "wavenumbers_per_cm": [3155, 3153, 3050, 3017, 3013, 1426, 1414, 1384, 1364, 1308, 1287, 1135, 1110, 1019, 978, 953, 896, 876, 842, 840, 773, 763, 644, 595, 565, 496, 476, 291, 283, 247, 111, 96, 73]}, "positions_Å": "Ru53 4.00 0.76 12.32; Ru57 6.77 0.76 12.36; Ru58 5.39 3.16 12.36; C65 6.70 2.31 14.42; C66 5.46 3.02 14.51; C67 4.26 2.26 14.37; N68 4.22 0.88 14.38; C69 5.43 0.22 14.37; C70 6.69 0.87 14.51; H71 7.62 2.83 14.70; H72 5.43 4.02 14.94; H73 3.30 2.74 14.62; H74 5.36 -0.85 14.62; H75 7.54 0.34 14.94"}, "reactions": [{"sort": "scission of one of its C–H bonds", "equation": "pyridine → C₅H₄N* + H*, by C–H scission", "reacting_bonds": {"where_the_path's_search_began": "at a C bonded to one C, one H and one N, with the molecule's H brought to a Ru atom bonded to nine Ru, and its C to a Ru atom bonded to nine Ru", "bonds_to_break": ["C69–H74"], "pairs_that_the_search_drew_together": ["H74–Ru50", "C69–Ru49"]}, "outcome": "Two saddles were found on the path. The energy with all the products on the surface is that of intermediate 1, which lies below the path's end.", "values": [{"quantity": "barrier, from the bound molecule to the highest saddle", "eV": {"r²SCAN+rVV10": 0.7, "optB88-vdW": 0.73, "rev-vdW-DF2": 0.68, "RPBE": 0.72}, "agreement": "The slab's 3 methods with dispersion span 0.05 eV, or 7% of r²SCAN+rVV10's value."}, {"quantity": "energy of the highest saddle, from the reactants apart", "eV": {"r²SCAN+rVV10": -2.09, "optB88-vdW": -1.41, "rev-vdW-DF2": -1.71, "RPBE": 0.12}, "agreement": "The slab's 3 methods with dispersion agree on the sign, and span 0.68 eV, or 33% of r²SCAN+rVV10's value. RPBE, without dispersion, has the opposite sign to r²SCAN+rVV10."}, {"quantity": "reaction energy with all the products on the surface, from the reactants apart", "eV": {"r²SCAN+rVV10": -2.65, "optB88-vdW": -1.93, "rev-vdW-DF2": -2.24, "RPBE": -0.4}, "agreement": "The slab's 3 methods with dispersion agree on the sign, and span 0.72 eV, or 27% of r²SCAN+rVV10's value. RPBE, without dispersion, has the same sign as r²SCAN+rVV10."}], "notes": ["Where two minima follow each other on the path, the saddle between them wasn't located. They can differ in conformation or in bonding."], "states": [{"state": "the path's start", "is": "a minimum", "energy_eV": -2.61, "lengths_Å": {"C69–H74": 1.1, "H74–Ru50": 2.29, "C69–Ru49": 2.62}, "bonded_neighbours_Å": {"Ru49": "N68 2.08, 9 Ru at 2.58 to 2.80", "Ru50": "9 Ru at 2.57 to 2.75", "C69": "H74 1.10, N68 1.39, C70 1.43, Ru61 2.39", "H74": "C69 1.10"}, "bader_charges_e": {"Ru49": 0.2, "Ru50": -0.02, "C69": 0.31, "H74": 0.04, "sum over the atoms from the gas": -0.53}, "work_function_eV": 4.26, "dipole_e_Å": 0.5, "other_bonds_since_the_reactants": "Ru49–N68, Ru61–C65, Ru61–C69, Ru61–C70, Ru64–C66 and Ru64–C67 formed"}, {"state": "saddle 1", "is": "a saddle", "energy_eV": -2.09, "lengths_Å": {"C69–H74": 1.62, "H74–Ru50": 1.66, "C69–Ru49": 2.47}, "imaginary_wavenumber_per_cm": 840, "bonded_neighbours_Å": {"Ru49": "N68 2.06, C69 2.47, C67 2.51, 9 Ru at 2.54 to 2.85", "Ru50": "H74 1.66, C69 2.07, 9 Ru at 2.68 to 2.78", "C69": "N68 1.39, C70 1.45, Ru50 2.07, Ru61 2.28, Ru49 2.47", "H74": "Ru50 1.66"}, "bader_charges_e": {"Ru49": 0.21, "Ru50": 0.09, "C69": 0.21, "H74": -0.05, "sum over the atoms from the gas": -0.67}, "work_function_eV": 4.32, "dipole_e_Å": 0.47, "other_bonds_since_the_reactants": "Ru49–C67, Ru49–N68, Ru61–C65, Ru61–C69, Ru61–C70 and Ru64–C66 formed"}, {"state": "intermediate 1", "is": "a minimum", "energy_eV": -2.65, "lengths_Å": {"C69–H74": 2.97, "H74–Ru50": 1.82, "C69–Ru49": 2.46}, "bonded_neighbours_Å": {"Ru49": "N68 2.05, C69 2.46, C67 2.53, 9 Ru at 2.54 to 2.85", "Ru50": "H74 1.82, C69 2.06, 9 Ru at 2.69 to 2.76", "C69": "N68 1.39, C70 1.45, Ru50 2.06, Ru61 2.29, Ru49 2.46", "H74": "Ru50 1.82, Ru55 1.93, Ru51 1.94"}, "bader_charges_e": {"Ru49": 0.22, "Ru50": 0.21, "C69": 0.18, "H74": -0.27, "sum over the atoms from the gas": -0.96}, "work_function_eV": 4.41, "dipole_e_Å": 0.42, "other_bonds_since_the_reactants": "Ru49–C67, Ru49–N68, Ru50–C69, Ru51–H74, Ru55–H74, Ru61–C65, Ru61–C69, Ru61–C70 and 1 more formed"}, {"state": "saddle 2", "is": "a saddle", "energy_eV": -2.17, "lengths_Å": {"C69–H74": 2.95, "H74–Ru50": 1.83, "C69–Ru49": 2.54}, "imaginary_wavenumber_per_cm": 96, "bonded_neighbours_Å": {"Ru49": "N68 2.07, 9 Ru at 2.56 to 2.83", "Ru50": "H74 1.83, C69 2.06, 9 Ru at 2.68 to 2.75", "C69": "N68 1.38, C70 1.44, Ru50 2.06, Ru61 2.27", "H74": "Ru50 1.83, Ru55 1.92, Ru51 1.93"}, "bader_charges_e": {"Ru49": 0.2, "Ru50": 0.2, "C69": 0.22, "H74": -0.28, "sum over the atoms from the gas": -0.74}, "work_function_eV": 4.27, "dipole_e_Å": 0.5, "other_bonds_since_the_reactants": "Ru49–N68, Ru51–H74, Ru55–H74, Ru61–C69 and Ru61–C70 formed"}, {"state": "intermediate 2", "is": "a minimum", "energy_eV": -2.38, "lengths_Å": {"C69–H74": 2.84, "H74–Ru50": 1.85, "C69–Ru49": 2.73}, "other_bonds_since_the_reactants": "Ru49–N68, Ru50–C69, Ru51–H74, Ru55–H74 and Ru61–C69 formed"}, {"state": "the path's end", "is": "a minimum", "energy_eV": -2.33, "lengths_Å": {"C69–H74": 2.73, "H74–Ru50": 1.84, "C69–Ru49": 2.76}, "bonded_neighbours_Å": {"Ru49": "N68 2.06, 9 Ru at 2.59 to 2.75", "Ru50": "H74 1.84, C69 2.08, 9 Ru at 2.65 to 2.78", "C69": "N68 1.38, C70 1.41, Ru50 2.08, Ru61 2.28", "H74": "Ru50 1.84, Ru55 1.89, Ru54 1.94"}, "bader_charges_e": {"Ru49": 0.17, "Ru50": 0.18, "C69": 0.21, "H74": -0.27, "sum over the atoms from the gas": -0.62}, "work_function_eV": 4.04, "dipole_e_Å": 0.63, "other_bonds_since_the_reactants": "Ru49–N68, Ru50–C69, Ru54–H74, Ru55–H74 and Ru61–C69 formed"}, {"state": "the products together on the surface", "bonded_neighbours_Å": {"Ru49": "N68 2.05, C69 2.46, C67 2.54, 9 Ru at 2.54 to 2.85", "Ru50": "H74 1.82, C69 2.06, 9 Ru at 2.69 to 2.76", "C69": "N68 1.39, C70 1.45, Ru50 2.06, Ru61 2.29, Ru49 2.46", "H74": "Ru50 1.82, Ru55 1.92, Ru51 1.93"}, "bader_charges_e": {"Ru49": 0.22, "Ru50": 0.21, "C69": 0.18, "H74": -0.27}, "work_function_eV": 4.41, "dipole_e_Å": 0.42}], "vibrations_at_its_top": {"method": "r²SCAN+rVV10, harmonic, with imaginary wavenumbers written as negative", "moving_atoms": "C5H5NRu", "zero_point_energy_less_the_reactants_eV": -0.22, "wavenumbers_per_cm": [3147, 3140, 3120, 3109, 1841, 1426, 1397, 1355, 1334, 1261, 1172, 1111, 1020, 998, 929, 910, 871, 865, 792, 760, 664, 606, 575, 520, 476, 445, 432, 292, 270, 224, 207, 160, 144, 122, 96, -844]}, "positions_Å": {"saddle 1": "Ru49 1.40 0.80 12.27; Ru50 0.00 3.16 12.47; Ru61 -1.44 0.78 12.40; Ru64 0.00 -1.54 12.38; C65 -1.52 -0.14 14.51; C66 -0.33 -0.98 14.52; C67 0.93 -0.31 14.48; N68 1.04 1.05 14.29; C69 -0.12 1.75 13.98; C70 -1.39 1.28 14.48; H71 -2.45 -0.58 14.86; H72 -0.37 -1.94 15.02; H73 1.83 -0.81 14.82; H74 0.10 3.35 14.12; H75 -2.16 1.95 14.83", "the products together on the surface": "Ru49 1.40 0.79 12.27; Ru50 0.00 3.12 12.46; Ru51 -1.37 5.46 12.32; Ru55 1.35 5.46 12.32; Ru61 -1.45 0.78 12.39; Ru64 0.00 -1.55 12.38; C65 -1.52 -0.17 14.51; C66 -0.34 -1.02 14.53; C67 0.92 -0.36 14.48; N68 1.04 1.00 14.27; C69 -0.10 1.73 13.98; C70 -1.37 1.25 14.47; H71 -2.46 -0.59 14.86; H72 -0.40 -1.98 15.02; H73 1.82 -0.87 14.82; H74 0.00 4.66 13.43; H75 -2.15 1.92 14.81"}}], "rates": {"about": "Rates are by transition-state theory, from each named method's energies on r²SCAN+rVV10's structures, with a value for each temperature. The spread is the range of the methods' logarithms. rev-vdW-DF2 and optB88-vdW are close kin, so their agreement shows little. Gases are ideal, with their translation, rigid rotation, symmetry number and spin. Calculated vibrations are r²SCAN+rVV10's harmonic ones, of the whole molecule and of the surface's light atoms that it engages. A small imaginary one counts as real, and any under 50 cm⁻¹ is raised to that. Every site is taken to cover 0.2 nm², to match the calculated one, to ignore its neighbours and to trap each molecule that strikes it while it's empty. Desorption follows from that by detailed balance. “At once” marks a constant over kT/h, about 10¹³ s⁻¹, where this theory fails and no spread is given. A reaction's rate is how fast an unreacted site is converted for good, if that were its only reaction. A product can fall back until its by-product leaves, or until a further step uses it up, which is assumed to take a second. Only the time that a site spends unreacted is counted, so a rate can exceed that step's. An H atom that splits off an arriving molecule on a metal is assumed not to return. The rate includes the wait for a molecule, so it can't exceed the collisions, and methods that all reach that limit may still differ on the barrier. Tunnelling, other conformers and a weakly bound molecule's free gliding are left out, so the spread isn't the whole error. These are single steps on an ideal face, and not rates of growth.", "celsius": [150, 250, 350, 450], "gas_pressure_Pa": 10, "log10_collisions_with_a_site_per_second": [4.5, 4.4, 4.4, 4.3], "the_whole_molecule": {"vibrations": "calculated", "entropy_of_adsorption_J_per_mol_K_at_250_C_and_1_bar": -186, "desorption": {"log10_prefactor_per_second_at_250_C": 17.9, "arrhenius_activation_energy_eV_at_250_C": {"r²SCAN+rVV10": 2.79, "rev-vdW-DF2": 2.39, "optB88-vdW": 2.14}, "log10_rate_constant_per_second": {"r²SCAN+rVV10": [-15.4, -9.0, -4.7, -1.6], "rev-vdW-DF2": [-10.6, -5.1, -1.4, 1.2], "optB88-vdW": [-7.6, -2.7, 0.6, 2.9], "spread": [7.8, 6.3, 5.3, 4.5]}}, "log10_share_of_sites_taken_if_it_did_not_react": {"r²SCAN+rVV10": [0.0, 0.0, 0.0, 0.0], "rev-vdW-DF2": [0.0, 0.0, 0.0, 0.0], "optB88-vdW": [0.0, 0.0, 0.0, 0.0], "spread": [0.0, 0.0, 0.0, 0.0]}}, "reactions": [{"equation": "pyridine → C₅H₄N* + H*, by C–H scission", "note": "By r²SCAN+rVV10 at 150 °C its H could return within a second, so its rate holds only if that H is carried off.", "vibrations": "calculated", "over_its_transition_state_from_the_bound_molecule": {"log10_prefactor_per_second_at_250_C": 12.8, "arrhenius_activation_energy_eV_at_250_C": {"r²SCAN+rVV10": 0.59, "rev-vdW-DF2": 0.57, "optB88-vdW": 0.62}, "log10_rate_constant_per_second": {"r²SCAN+rVV10": [5.8, 7.2, 8.1, 8.7], "rev-vdW-DF2": [6.1, 7.4, 8.2, 8.9], "optB88-vdW": [5.5, 6.9, 7.8, 8.5], "spread": [0.6, 0.5, 0.4, 0.4]}}, "log10_reverse_rate_constant_per_second": {"r²SCAN+rVV10": [6.5, 7.8, 8.7, 9.3], "rev-vdW-DF2": [6.9, 8.1, 9.0, 9.6], "optB88-vdW": [6.9, 8.2, 9.0, 9.6], "spread": [0.4, 0.4, 0.3, 0.3]}, "log10_chance_that_a_colliding_molecule_reacts_before_it_leaves": {"r²SCAN+rVV10": [0.0, 0.0, 0.0, 0.0], "rev-vdW-DF2": [0.0, 0.0, 0.0, 0.0], "optB88-vdW": [0.0, 0.0, 0.0, 0.0], "spread": [0.0, 0.0, 0.0, 0.0]}, "log10_rate_per_site_per_second": {"r²SCAN+rVV10": [4.4, 4.4, 4.4, 4.3], "rev-vdW-DF2": [4.4, 4.4, 4.4, 4.3], "optB88-vdW": [4.4, 4.4, 4.4, 4.3], "spread": [0.0, 0.0, 0.0, 0.0]}}]}, "run_times": ["placing of the adsorbate's starts, by geometry alone: 2 s on 4 vCPUs (AMD EPYC).", "relaxations with a learned potential, and not DFT, 2 runs (75 atoms): 1 to 17 s each on one shared H100.", "anneals by molecular dynamics, and relaxations with a learned potential, and not DFT, 2 runs (75 atoms): 32 to 59 s each on one shared H100.", "search for poses with the learned potential PET-MAD-S 1.6.0 and D3 (75 atoms): 620 s on 16 vCPUs (Intel Xeon).", "r²SCAN+rVV10 relaxation, with the learned potential PET-MAD choosing the steps, 9 runs (64 to 75 atoms): 82 to 404 s each on 16 vCPUs (AMD EPYC).", "r²SCAN+rVV10 single point, with a search for lower electronic states, 10 runs (64 to 75 atoms): 472 to 727 s each on 16 vCPUs (AMD EPYC).", "r²SCAN+rVV10 relaxation of a molecule in the DFT code, with the learned potential PET-MAD choosing the steps (11 atoms): 20 s on 8 vCPUs (AMD EPYC).", "r²SCAN+rVV10 single point of a molecule in the DFT code, with a search for lower electronic states (11 atoms): 25 s on 8 vCPUs (AMD EPYC).", "search for the step's paths with the learned potential PET-MAD and D3(BJ) (75 atoms): 1,645 s on 16 vCPUs (AMD EPYC).", "r²SCAN+rVV10 search for saddles and their ends in the DFT code, with the learned potential PET-MAD choosing the steps (75 atoms): 9,646 s on 16 vCPUs (AMD EPYC).", "rev-vdW-DF2 single point of a molecule in the DFT code, with a search for lower electronic states (11 atoms): 17 s on 8 vCPUs (AMD EPYC).", "optB88-vdW single point of a molecule in the DFT code, with a search for lower electronic states (11 atoms): 18 s on 8 vCPUs (AMD EPYC).", "RPBE single point of a molecule in the DFT code, with a search for lower electronic states (11 atoms): 9 s on 8 vCPUs (AMD EPYC).", "rev-vdW-DF2 single point, with a search for lower electronic states, 3 runs (64 to 75 atoms): 245 to 383 s each on 16 vCPUs (AMD EPYC, Intel Xeon).", "optB88-vdW single point, with a search for lower electronic states, 3 runs (64 to 75 atoms): 218 to 330 s each on 16 vCPUs (AMD EPYC).", "RPBE single point, with a search for lower electronic states, 3 runs (64 to 75 atoms): 247 to 284 s each on 16 vCPUs (AMD EPYC).", "rev-vdW-DF2 single points on 5 structures in the DFT code, with a search for lower electronic states (75 atoms): 1,310 s on 16 vCPUs (AMD EPYC).", "optB88-vdW single points on 5 structures in the DFT code, with a search for lower electronic states (75 atoms): 1,170 s on 16 vCPUs (AMD EPYC).", "RPBE single points on 5 structures in the DFT code, with a search for lower electronic states (75 atoms): 1,149 s on 16 vCPUs (AMD EPYC).", "r²SCAN+rVV10 force constants by finite differences in the DFT code, 5 runs (64 to 75 atoms): 227 to 3,316 s each on 16 vCPUs (AMD EPYC).", "r²SCAN+rVV10 force constants by finite differences in the DFT code (11 atoms): 216 s on 8 vCPUs (AMD EPYC)."]}